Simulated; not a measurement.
{"formula": "C4H8N3O3P", "space_group": "P2_1", "property": "effective masses", "method": {"name": "r²SCAN+rVV10 without spin–orbit coupling or phonons, as the bare bands' conductivity masses, averaged over each edge's carriers at 300 K", "program": "The DFT code and BoltzTraP2 26.3.1"}, "notes": ["A carrier's mass is the harmonic mean over directions.", "The distance to the next band is the least at one k-point, among the states within 0.1 eV of the edge.", "Coordinates of k are in the reciprocal axes of the conventional cell.", "The remaining notes are on the crystal's structure and ground state.", "In a crystal of molecules, the gap in r²SCAN+rVV10 was typically 35 to 45% narrower than by G₀W₀ in our tests."], "caution": "Some of these results are doubtful; see the notes after them.", "values": {"electron_mass_mₑ": 1.8, "electron_masses_by_direction_mₑ": {"along a": 0.9, "normal to the ab plane": 2.0, "along b": 18}, "electron_density_of_states_mass_mₑ": 2.4, "effective_density_of_conduction_states_at_300_K_per_cm3": 9.2e+19, "conduction_bottom_at": "zone-boundary point k = (0, 0, 0.5)", "distance_to_the_next_conduction_band_eV": 0.0, "hole_mass_mₑ": 4.0, "hole_masses_by_direction_mₑ": {"along c": 2.1, "normal to the bc plane": 3.9, "along b": 42}, "hole_density_of_states_mass_mₑ": 4.4, "effective_density_of_valence_states_at_300_K_per_cm3": 2.3e+20, "valence_top_at": "zone-boundary point k = (0, 0, 0.5)", "distance_to_the_next_valence_band_eV": 0.0}, "structure": {"cell": {"a": 4.38, "b": 16.748, "c": 4.761, "beta": 94.09}, "sites": [["C", "2a", 0.0502, 0, 0.4023], ["C", "2a", 0.0267, 0.1381, 0.7048], ["C", "2a", 0.1668, 0.622, 0.5348], ["C", "2a", 0.2333, 0.0796, 0.7868], ["H", "2a", 0.0122, 0.1931, 0.821], ["H", "2a", 0.0822, 0.4248, 0.9134], ["H", "2a", 0.0336, 0.297, 0.35], ["H", "2a", 0.23, 0.8903, 0.3123], ["H", "2a", 0.3342, 0.6662, 0.6104], ["H", "2a", 0.4035, 0.967, 0.7004], ["H", "2a", 0.3985, 0.0834, 0.9673], ["H", "2a", 0.538, 0.7773, 0.1038], ["P", "2a", 0.3394, 0.3182, 0.3189], ["O", "2a", 0.3474, 0.4024, 0.2044], ["O", "2a", 0.4766, 0.8037, 0.4057], ["O", "2a", 0.5534, 0.7565, 0.9055], ["N", "2a", 0.075, 0.9341, 0.254], ["N", "2a", 0.16, 0.5552, 0.683], ["N", "2a", 0.2423, 0.0119, 0.6367]], "relaxed_in": "r²SCAN+rVV10", "starting_structure": "a measured one from the Crystallography Open Database"}, "ground_state": {"method": "r²SCAN+rVV10", "program": "dft", "energy_above_hull_meV_per_atom": 176, "magnetic_order": "none"}, "notes_on_the_results": {"notes": ["The remaining notes are on the crystal's structure and ground state.", "Its volume ends 7% smaller than in the measured structure from which it began. The calculation leaves out thermal and zero-point expansion."], "on_the_method": {"known_error": "We have no test on crystals of molecules or on bands as narrow as its holes', whose masses depend strongly on the functional, and whose real carriers often hop as small polarons."}}, "run_times": {"this_property": ["r²SCAN+rVV10 single point with band energies, 5 runs (38 atoms, 30 k-points): from 15 s (bands at 62 k-points) to 48 s (bands at 320 k-points) on 16 vCPUs (AMD EPYC), summing to 2.4 min.", "BoltzTraP2, band interpolation and Boltzmann transport (38 atoms, 4 bands, 298 irreducible k-points): 5 s on 4 vCPUs (AMD EPYC).", "Together these used 38 vCPU-minutes."]}}